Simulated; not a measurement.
{"formula": "K2Pd3S4", "space_group": "Fddd", "property": "surface energy and band edges", "of": {"face": "(0 0 1)", "termination": "K, with 2 S at 0.47 Å beneath it as cut"}, "method": {"name": "r²SCAN on a slab, with HSE06 for the band edges that are marked so", "program": "dft", "known_error": "In our tests on ten faces, ionisation energies were on average 0.4 eV off in HSE06 and 0.8 in r²SCAN, and up to 1.1 and 1.7 too low (MgO), and seven faces' affinities 0.3 and 0.4 eV off on average, and up to 0.9 and 1.2; the surface energy is untested."}, "notes": ["The cut breaks 12.2 K–S (3.37 Å) bonds per nm², for the two new faces together.", "The slab is bare and stoichiometric. A learned potential (PET-OMat) chose its cut and starting positions, from which r²SCAN relaxed it, with its middle held. A reconstruction may have been missed.", "The remaining notes are on the crystal's structure and ground state.", "The gap in r²SCAN is typically 20 to 30% too narrow, by our tests."], "caution": "Some of these results are doubtful; see the notes after them.", "structure": {"origin_choice": 2, "cell": {"a": 6.12, "b": 10.704, "c": 25.839}, "sites": [["K", "16g", 0.125, 0.125, 0.5467], ["Pd", "8a", 0.125, 0.125, 0.125], ["Pd", "16g", 0.125, 0.125, 0.3742], ["S", "32h", 0.1192, 0.2912, 0.0651]], "relaxed_in": "r²SCAN", "starting_structure": "a calculated one from the Materials Project", "slab": {"atoms": 36, "thickness_A": 25.8, "surface_cell": {"a": 6.12, "b": 6.17, "gamma": 60.2}}}, "values": {"surface_energy_J_per_m2": 0.12, "ionisation_energy_eV": 3.98, "electron_affinity_eV": 2.62, "ionisation_energy_hse06_eV": 4.52, "electron_affinity_hse06_eV": 2.32, "gap_at_face_eV": 1.36, "tensile_surface_stress_averaged_over_directions_N_per_m": 0.2, "outer_atoms_move_out_from_slab_middle_A": {"K": -0.07}}, "ground_state": {"method": "r²SCAN", "program": "dft", "energy_above_hull_meV_per_atom": 0, "magnetic_order": "none"}, "notes_on_the_results": {"notes": ["The face is weakly bound and r²SCAN lacks long-range dispersion forces, so its surface energy may be too low."]}, "run_times": {"this_property": ["The learned potential PET-OMat, first guess at the structure, which DFT may not use (18 atoms): 9 s on 4 vCPUs (AMD EPYC).", "The learned potential PET-OMat, screening and relaxations of candidate slabs (at most 128 atoms, 14 faces): 4.5 min on 16 vCPUs (Intel Xeon).", "r²SCAN relaxation in a fixed cell, 2 runs (9 k-points, cell with vacuum): 8 s (18 atoms, 3 steps) and 15 s (36 atoms, 2 steps) on 16 vCPUs (AMD EPYC).", "r²SCAN single point, 3 runs (18 atoms): from 11 s (4 k-points, cell with vacuum) to 19 s (16 k-points, cell with vacuum) on 4 vCPUs (AMD EPYC), summing to 44 s.", "r²SCAN single point (36 atoms, 16 k-points, cell with vacuum): 23 s on 16 vCPUs (AMD EPYC).", "r²SCAN single point with band energies (36 atoms, 16 k-points, bands at 20 k-points, cell with vacuum): 32 s on 16 vCPUs (AMD EPYC).", "r²SCAN single point with band energies, 2 runs (18 atoms, bands at 1 k-point): 8 s (15 k-points) and 15 s (75 k-points) on 4 vCPUs (AMD EPYC).", "HSE06 single point with band energies (18 atoms, 75 k-points, bands at 3 k-points): 91 s on 32 vCPUs (Intel Xeon).", "HSE06 single point (18 atoms, 4 k-points, cell with vacuum): 16 s on 16 vCPUs (AMD EPYC).", "Together these used 2.5 vCPU-hours."]}}